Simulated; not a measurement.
{"formula": "WS2", "space_group": "P6_3/mmc", "property": "point defect", "of": {"defect": "S on W's site"}, "method": {"name": "HSE06 supercell at one k-point, with the atoms held where r²SCAN+rVV10 left them after a search in PBEsol, and corrected for its size", "program": "VASP 6.6.1, with our DFT code for the band gap and the permittivities, and pydefect 0.10.1 for the correction", "known_error": "This sort of defect wasn't checked systematically, but donors' levels deeper than 0.1 eV were 0.3 eV from measured ones on average, and anion vacancies' 0.5 eV."}, "notes": ["Charges from +2 to −2 were calculated, in a supercell of 54 atoms whose images lie 9.5 Å apart. There, at one mean-value k-point, away from Γ, VASP relaxed 15 defect structures with PBEsol, and then, with r²SCAN+rVV10, the best at each charge that the defect held. A relaxation stops, often at its first step in the second functional, once it is predicted to gain under 4 meV more in the first or 8 meV in the second, and that gain is counted. One that runs out of steps may have up to 50 meV left. The size correction (after Kumagai and Oba) uses a static permittivity of 5.2 to 13.2 by axis.", "Only the nearest neighbours are listed, so longer bonds may be left out.", "The remaining notes are on the crystal's structure and ground state.", "A crystal with this formula and space group has been made, but this one began from another, predicted structure, and needn't have the same arrangement of atoms.", "The gap in r²SCAN+rVV10 is typically 20 to 30% too narrow, by our tests."], "structure": {"cell": {"a": 3.173, "c": 12.623}, "sites": [["W", "2b", 0, 0, 0.25], ["S", "4f", "1/3", "2/3", 0.1263]], "relaxed_in": "r²SCAN+rVV10", "starting_structure": "a calculated one from the Open Quantum Materials Database"}, "values": {"host_band_gap_eV": 1.66, "stable_charges": [0, -1], "transition_levels": [{"charges": "0/-1", "above_valence_band_eV": 0.95, "below_conduction_band_eV": 0.71}]}, "ground_state": {"method": "r²SCAN+rVV10", "program": "our DFT code", "energy_above_hull_meV_per_atom": 6, "magnetic_order": "none"}, "notes_on_the_results": {"notes": ["VASP then ran HSE06 on four of the defect's structures and on the perfect cell, with the atoms held. Those are the states that were stable in r²SCAN or might become so, and the hybrid hasn't tested any other charge. The valence-band top is the perfect cell's highest level, moved by r²SCAN's step from its k-point to the true top, and the gap of 1.7 eV is HSE06's by our DFT code. These values leave out spin–orbit coupling, which narrows the ground state's gap by 0.06 eV.", "As the Fermi level rises through the gap, the defect's charge goes from 0 to −1. (0/−1) lies 0.95 eV above the valence-band top and 0.71 eV below the conduction-band bottom. No positive state was found to be stable in the gap (though the crossing (+1/0) lies only 0.20 eV inside the valence band).", "Counting from the valence-band top, the study from r²SCAN+rVV10's energies, in the same gap, has (0/−1) at 0.86 eV; (−1/−2) at 1.56 eV.", "At a charge of 0, it has 4 S at 2.29 Å and 2 W at 2.60 Å, where W had 6 S at 2.41 Å (of which 2 S are now 3.00 to 3.06 Å away), and lies 0.8 Å off the site. At a charge of −1, with one unpaired electron and 72% of the atoms' spin on two W, it has 4 S at 2.29 Å and 2 W at 2.61 Å, where W had 6 S at 2.41 Å (of which 2 S are now 3.03 Å away), and lies 0.8 Å off the site.", "The remaining notes are on the crystal's structure and ground state.", "The crystal lies 6 meV per atom above another structure of this formula, a measured one (COD 9012191) in space group P6_3/mmc too but with its atoms arranged differently."]}, "run_times": {"this_property": ["Our DFT code, r²SCAN single point, 2 runs (6 atoms): 3 s (98 k-points) and 4 s (432 k-points) on 4 vCPUs (AMD EPYC).", "Our DFT code, r²SCAN single point with band energies, 4 runs (6 atoms): from 3 s (98 k-points, bands at 14 k-points) to 6 s (243 k-points, bands at 4 k-points) on 4 vCPUs (AMD EPYC), summing to 19 s.", "Our DFT code, HSE06 single point with band energies (6 atoms, 243 k-points, bands at 4 k-points): 52 s on 16 vCPUs (AMD EPYC).", "Our DFT code, r²SCAN DFPT Γ-point phonons, permittivity and Born charges with their ground state (6 atoms, 243 k-points, further k-points of its own for the field's response): 17 s on 16 vCPUs (AMD EPYC).", "pydefect, finite-size charge corrections, 17 runs: 2 to 3 s each on 4 vCPUs (AMD EPYC), summing to 42 s.", "Its runs, timed or not, include those on the perfect crystal, and the semilocal search for the defect's structures."]}}